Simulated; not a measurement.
{"formula": "Rb2Pu3AsO12", "space_group": "P-1", "property": "orbital make-up of the electronic states", "method": {"name": "r²SCAN+U (U = 1 eV on Pu), with Löwdin's projections of the states", "program": "dft", "known_error": "We haven't tested it with a U on an f shell, and without a U another choice of orbitals often changes a share by 10 to 60% of itself, and typically moves a centre by 0.1 eV, or by 0.3 for an early metal's d and 0.7 for a metal's p."}, "notes": ["The DFT code projects the states on free atoms' orbitals, made orthogonal by Löwdin's method, and our own script averages over energy, so counts and shares are approximate.", "A shell's centre is the mean energy of the middle 80% of its filled states, over all its element's atoms, and its marks are the means around their 10% and 90% points. Its count includes its share of the bonds, so a formally empty shell has one too.", "What a shell has below the lowest energy that is counted, as in the 2s bands of N, O and F, is left out, so its count can be short.", "Energies are from the valence-band top, and states are counted down to −12 eV, or −17 for Rb 4p and As 4s. A shell may have gaps between its marks, so its centre is a mean and needn't be a level. Weight in a distant band can pull a mark far out, and the centre too.", "The U lowers the filled states of the shell that it acts on and raises the empty ones, so these figures depend on its size.", "In reality the 5f states of Pu are much changed by spin–orbit coupling and by correlation, which are left out, so their figures are only a rough guide.", "The shares of the highest filled and the lowest empty state are means over any states that are degenerate with them. Those within 0.3 eV can differ, since a flatter band nearby can outweigh that state.", "The rest of the states lies in shells that aren't named, such as most elements' outer s, or in no orbital, as between the atoms. Most metals' empty p shells aren't projected on, so their neighbours' counts and shares take in part of that weight.", "The d shell of Pu is wide enough to take in part of the neighbours' states, so its weight in the filled states can be too high.", "These states are calculated without spin–orbit coupling, which would split Rb 4p.", "The remaining notes are on the crystal's structure and ground state.", "r²SCAN+U can choose the wrong magnetic order, or give one to a crystal that really has none.", "With a U, an order of the f orbitals can distort a crystal far more than it really does."], "caution": "The crystal's structure or ground state is in some doubt; see the notes after the results.", "values": {"filled_shells": {"Rb 4p": {"electrons_per_atom": 6.0, "centre_eV": -10.28, "lower_mark_eV": -10.4, "upper_mark_eV": -10.2}, "Pu 6d": {"electrons_per_atom": 1.6, "centre_eV": -3.99, "lower_mark_eV": -5.7, "upper_mark_eV": -2.2}, "Pu 5f": {"electrons_per_atom": 4.7, "centre_eV": -2.17, "lower_mark_eV": -3.9, "upper_mark_eV": -0.6}, "As 4s": {"electrons_per_atom": 0.7, "centre_eV": -9.22, "lower_mark_eV": -12.7, "upper_mark_eV": -7.2}, "As 4p": {"electrons_per_atom": 1.1, "centre_eV": -5.66, "lower_mark_eV": -6.4, "upper_mark_eV": -3.8}, "O 2p": {"electrons_per_atom": 4.6, "centre_eV": -3.01, "lower_mark_eV": -5.1, "upper_mark_eV": -1.1}}, "shares_within_0.3_eV_of_the_valence_band_top_percent": {"O 2p": 49, "Pu 5f": 47, "the rest": 3}, "shares_within_0.3_eV_of_the_conduction_band_bottom_percent": {"Pu 5f": 80, "O 2p": 16, "the rest": 3}, "shares_of_the_highest_filled_state_percent": {"O 2p": 62, "Pu 5f": 35, "the rest": 3}, "shares_of_the_lowest_empty_state_percent": {"Pu 5f": 84, "O 2p": 14, "the rest": 3}, "other_spins_edge_below_the_valence_band_top_eV": 0.59, "other_spins_edge_above_the_conduction_band_bottom_eV": 0.67, "top_and_bottom_have_opposite_spins": false}, "structure": {"cell": {"a": 7.417, "b": 7.433, "c": 7.439, "alpha": 63.47, "beta": 62.96, "gamma": 63.83}, "sites": [["Rb", "2i", 0.1275, 0.6742, 0.6013], ["Pu", "1a", 0, 0, 0], ["Pu", "1e", 0.5, 0.5, 0], ["Pu", "1f", 0.5, 0, 0.5], ["As", "1d", 0.5, 0, 0], ["O", "2i", 0.1505, 0.7072, 0.061], ["O", "2i", 0.1955, 0.0535, 0.6514], ["O", "2i", 0.2137, 0.0568, 0.0534], ["O", "2i", 0.4356, 0.3531, 0.2946], ["O", "2i", 0.4425, 0.9415, 0.2774], ["O", "2i", 0.446, 0.2852, 0.9484]], "relaxed_in": "r²SCAN+U (U = 1 eV on Pu)", "starting_structure": "a calculated one from the Alexandria database"}, "ground_state": {"method": "r²SCAN+U", "program": "dft", "energy_above_hull_meV_per_atom": 137, "magnetic_order": "ferromagnetic", "kind_of_order_is_decided_in_this_method": false}, "notes_on_the_results": {"notes": ["The highest energy at which Rb 4p holds most of the states is −10.19 eV, and the next band begins 0.25 eV above that.", "The remaining notes are on the crystal's structure and ground state.", "The crystal's relaxation began in space group R-3m with 18 atoms in the primitive cell, and didn't keep that symmetry.", "The ground state's moments on plutonium are the spins alone, without the orbital moments that spin–orbit coupling brings. The real moments on plutonium, and their order, may be quite different, or they may vanish.", "The magnetic order is undecided, since the lowest states are too close to rank with confidence.", "The gap depends on the order: in r²SCAN+U and on the same k-points, another state, with opposed spins and no net moment, has a gap that is 0.11 eV wider.", "The electrons with a U may settle in several states, and this is the lowest that a search found in this cell."]}, "run_times": {"this_property": ["r²SCAN+U single point with density of states (18 atoms, 5×5×5 k-mesh, 9×9×9 k-mesh for the density of states, spin-polarised): 16 min on 16 vCPUs (Intel Xeon)."]}}